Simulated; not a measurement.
{"formula": "V2Br3Cl", "space_group": "C2/m", "property": "altermagnetism and spin splitting", "method": {"name": "r²SCAN+U+rVV10 (U = 1 eV on V)", "program": "dft", "known_error": "Its classing of a given order agreed with a second analysis for all 137 antiferromagnets in our tests, so it is as sure as the calculated order and structure."}, "notes": ["In the calculated order, spins are opposed in all of the V1–V2 pairs at 3.67 Å and in all of the V2–V2 pairs at 3.73 Å. An element's sites are numbered as they come in the structure. The real crystal's pattern can be another.", "The remaining notes are on the crystal's structure and ground state.", "A non-collinear magnetic order, of which none was calculated, may be lower.", "In our tests on five chlorides and bromides, the gap in r²SCAN with a U was up to 1.5 eV too narrow.", "r²SCAN+U+rVV10 can choose the wrong magnetic order, or give one to a crystal that really has none."], "structure": {"cell": {"a": 16.271, "b": 3.765, "c": 12.76, "beta": 130.21}, "sites": [["V", "4i", 0.2488, 0, 0.1264], ["V", "4i", 0.252, 0, 0.6277], ["Br", "4i", 0.1244, 0, 0.1906], ["Br", "4i", 0.3721, 0, 0.554], ["Br", "4i", 0.3718, 0, 0.0599], ["Cl", "4i", 0.1444, 0, 0.7053]], "relaxed_in": "r²SCAN+U+rVV10 (U = 1 eV on V)", "starting_structure": "a calculated one from the Alexandria database"}, "values": {"is_altermagnet": false, "largest_spin_moment_within_a_sphere_μB": 2.51}, "ground_state": {"method": "r²SCAN+U+rVV10", "program": "dft", "energy_above_hull_meV_per_atom": 6, "magnetic_order": "antiferromagnetic"}, "notes_on_the_results": {"notes": ["It isn't an altermagnet, since an inversion takes one spin's atoms to the other's, which makes the two spins' bands the same at every k-point. None of the orders that were searched is one."]}}